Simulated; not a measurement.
{"formula": "Ni4AuZn5", "space_group": "P4/mmm", "property": "Bader charges", "method": {"name": "r²SCAN, with Bader's analysis of the density", "program": "our DFT code", "known_error": "In our tests on over 100 crystals, our DFT code's and VASP's mean charges of an element differed by 0.01 e in the median, and by about 0.3 e at most, in perchlorates, where our DFT code's match a calculation with all the electrons."}, "notes": ["Sites are numbered by element in the order of the structure's list, and are given only where an element's atoms differ by 0.05 e or more.", "A Bader charge is not an oxidation state: in a salt it's usually smaller, and in an alloy it also counts how the atoms share the space.", "Our own script averages the atoms' charges, and gives any maximum of the density on a bond between two like atoms of a non-metal or metalloid to those atoms.", "Electrons between the atoms, as in an electride, count as an atom's unless the density has a maximum there.", "The values leave out spin–orbit coupling."], "structure": {"cell": {"a": 2.731, "c": 16.646}, "sites": [["Ni", "2g", 0, 0, 0.2188], ["Ni", "2g", 0, 0, 0.4064], ["Au", "1a", 0, 0, 0], ["Zn", "1d", 0.5, 0.5, 0.5], ["Zn", "2h", 0.5, 0.5, 0.1248], ["Zn", "2h", 0.5, 0.5, 0.3132]], "relaxed_in": "r²SCAN", "starting_structure": "a calculated one from the Alexandria database"}, "values": {"mean_charges_e": {"Ni": -0.24, "Au": -0.44, "Zn": 0.28}, "charges_of_unlike_sites_e": {"Zn1": 0.23, "Zn2": 0.36, "Zn3": 0.23}, "mean_basin_volumes_Å3": {"Ni": 12.2, "Au": 18.7, "Zn": 11.4}}, "ground_state": {"method": "r²SCAN", "program": "our DFT code", "energy_above_hull_meV_per_atom": 13, "magnetic_order": "none"}, "run_times": {"this_property": ["Our DFT code, r²SCAN single point with Bader charges (10 atoms, 676 k-points): 41 s on 4 vCPUs (AMD EPYC)."]}}